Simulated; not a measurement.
{"property": "formation energy and charge levels of a defect in a 2D semiconductor or insulator", "host": "monolayer GaS (GaSe type)", "formula": "GaS", "defect": "Ag on a site of Ga", "symbol": "Ag_Ga", "series": ["Atoms on a site of Ga, in monolayer GaS, with what is put in changing", "Monolayers with Ag on the site of a cation, with the host changing"], "method": "Plane-wave PAW DFT in our DFT code, on a free-standing monolayer that repeats only in its plane, with no symmetry and no vibrations. r²SCAN+rVV10 made 77 rough relaxations in a cell of 48 sites at one k-point, from different sites, remade bonds, random moves and net spins, and from the lowest neutral shapes among 120 relaxations in a learned potential. The search had no starts from the learned potential PET-MAD. In 3,051 other cases its starts gave a neutral form over 0.1 eV (4% of a typical gap) below the other first starts' in 1.0%, and such a form of another defect in 2.4%. That test covered only neutral states. r²SCAN+rVV10 relaxed the lowest few at each charge in the main cell of 144 sites at Γ, and HSE06, which has no dispersion here, relaxed the lowest few of those, and each charge's shape at the next. r²SCAN+rVV10 also tried HSE06's lowest. rev-vdW-DF2 relaxed only r²SCAN+rVV10's lowest, or failing that HSE06's. Each of these three functionals has its own lattice, which is held. Forces were brought under 0.025 eV/Å. The charges from −2 to +2 were tried. The screened hybrid is a single point on HSE06's structure. It is r²SCAN with a share of exact exchange that follows the sheet's calculated screening, from 15% at short range to 100% at long range. Spin–orbit coupling is only in the values that name it, which are single points with any moment along the normal. Each listed charge's lowest state in the main cell was tested by our DFT code's search for lower electronic states. A charged cell is corrected to a lone defect by our own form of the dielectric-slab correction (after Komsa and others, Phys. Rev. X 4, 031044), with r²SCAN+rVV10's static polarisabilities and the far atoms' potentials.", "lab_check_and_known_error": "This kind missed its lab check for levels, sites and ionisation energies, and passed it for the type of doping. The levels were measured by tunnelling in Mo and W dichalcogenides on substrates, while these sheets are free, and are themselves uncertain by 0.1 to 0.35 eV. With spin–orbit shifts added, HSE06's one-electron levels missed 21 measured depths by 0.30 eV on average (14% of the gap, against a mark of 10%), mostly by being shallower, and ordered 87% of clearly different pairs rightly. Its charge transition levels missed 12 by 0.29 eV (15%), the screened hybrid's by 0.27 (14%), and both ordered only 55% rightly. HSE06 had the measured type of doping in 24 of 26 cases, and the site, shape or spin in 10 of 14, some of them measured on thicker crystals, and two hosts' ionisation energies missed by 3% on average. Before doubtful measurements were set aside those were 25 of 29, 10 of 15 and, for three hosts, 6%. No formation energy was checked against a measurement. In r²SCAN+rVV10, and mostly in Mo and W dichalcogenides, a cell about twice as large moved formation energies and levels by 0.02 eV on average (under 1% of the mean energy or gap), though a shallow carrier's can move by 0.2. In that functional VASP repeated 49 formation energies to 0.02 eV on average (0.7% of their mean size), and 99 levels to under 0.01 eV (0.3% of the gap). In 59 cases from across this kind, a search with three times the starts found an HSE06 state that was over 0.1 eV lower (4% of a typical gap) at 10 of 195 charges, by up to 0.85 eV, though at none in a Mo or W dichalcogenide.", "definitions": "A defect counts as named while its guests stay near their sites and no other atom leaves its own by most of a bond. Other defects of the same atoms, such as swaps, weren't searched in full. Charge transition levels are thermodynamic, between the lowest shapes and spins found at each charge, and include the weakly screened energy of charging a sheet in vacuum. Of the band gaps, only the screened hybrid's and G₀W₀'s have that energy too, so a level just beyond another method's edge (a negative depth) can be inside a free sheet's gap. The screened hybrid's depths can be a few tenths of an eV too large, as its gap is mostly wider than G₀W₀'s and lacks spin–orbit coupling. A substrate or a dielectric would narrow the gap, and make donors and acceptors shallower. A carrier spreads over the cell if its mean weight on the outer half of the atoms is over 60% of that on all. A charge that is only such a carrier isn't counted, and a method that doesn't hold a charge has no value for its levels. A defect that is positive at mid-gap acts as a donor, and one that is negative as an acceptor, while a neutral one may still be a deep trap. There two charges are given where a level lies within 0.1 eV, and a neutral defect's spread carrier counts as given up. The screening length is 2π times the in-plane polarisability. One-electron levels are Kohn–Sham eigenvalues above that method's valence band, aligned by the far atoms with no charge correction. They're among the ten bands on either side of the last filled one, less those that spread over the cell. Without spin or spin–orbit coupling each holds two electrons. HSE06's solid reservoirs have r²SCAN+rVV10's cells, which are scaled to its own minimum unless they hold layers, chains or molecules. In a limit that is rich in one of the host's elements, the monolayer sets the other's, and no further compound is considered. A method in which the monolayer is unstable against its elements has no such limits. Heights count from the bent sheet, and nearest atoms are in Å from the defect's middle, with z along the normal. Moments are Hirshfeld's. A small v is a vacancy.", "notes": ["Ag_Ga(+1) is counted, in r²SCAN+rVV10 and the runs that start from it, with another shape. There: One Ag lies on a site of Ga, with 3 S at 2.43 Å and 1 Ga at 2.60 Å.", "Ag_Ga(0) is counted, in r²SCAN+rVV10 and the runs that start from it, with another shape. There: One Ag lies 0.05 Å outwards from a site of Ga, with 3 S at 2.43 Å and 1 Ga at 2.60 Å.", "In the screened hybrid the charge +2 is stable over less than 0.15 eV, which is within the method's error."], "host_values": {"lattice_constants_Å": {"HSE06": [3.598], "r²SCAN+rVV10": [3.577], "rev-vdW-DF2": [3.61]}, "bonds_in_HSE06_Å": {"Ga–S": [2.33], "Ga–Ga": [2.46]}, "band_gap_eV": {"HSE06": 3.24, "screened hybrid": 4.29, "r²SCAN+rVV10": 2.81, "rev-vdW-DF2": 2.43, "r²SCAN+rVV10 with spin–orbit coupling": 2.8, "G₀W₀ from r²SCAN, on HSE06's structure": 4.25}, "valence_band_from_the_vacuum_eV": {"HSE06": -6.78, "screened hybrid": -7.34, "r²SCAN+rVV10": -6.49, "rev-vdW-DF2": -6.45, "r²SCAN+rVV10 with spin–orbit coupling": -6.49}, "static_screening_length_in_r²SCAN+rVV10_Å": 32.8, "carriers_trapped_by_the_perfect_sheet": {"about": "In the same cells and methods, the sheet with no defect was searched for a pair of holes or of electrons that traps itself, from joined atoms and broken bonds, and in HSE06 for a single carrier, from a few distortions. A positive depth means that they are lower trapped than in the band, and a negative one that the state is metastable. No barrier to trapping was calculated, and none of this was checked against a measurement.", "states": [{"carriers": "two electrons", "structure_in_HSE06": "Of the host's atoms, these have drawn together: Ga–Ga from 4.36 to 2.71 Å. Of the host's atoms, these have drawn apart: Ga–S from 2.33 to 3.26 Å and Ga–S from 2.33 to 3.27 Å.", "transition": "(0/-2)", "below_the_conduction_band_eV": {"HSE06": -0.64, "screened hybrid": -0.13, "r²SCAN+rVV10": -0.77}}, {"carriers": "a hole", "structure_in_HSE06": "No bond is made or broken. The largest moment is 0.12 μB, on Ga.", "transition": "(+1/0)", "above_the_valence_band_eV": {"HSE06": -0.27, "screened hybrid": 0.25}}, {"carriers": "two holes", "structure_in_HSE06": "Of the host's atoms, these have drawn apart: Ga–Ga from 2.46 to 4.32 Å.", "transition": "(+2/0)", "above_the_valence_band_eV": {"HSE06": -0.43, "screened hybrid": 0.01, "r²SCAN+rVV10": -0.83}}]}, "formation_energy_eV_per_formula_unit": {"HSE06": -1.55, "r²SCAN+rVV10": -1.46, "rev-vdW-DF2": -1.28}}, "formation_energy_when_neutral_eV": {"caution": "Some of these results are doubtful; see the notes after them.", "from fcc Ag and solid Ga (Cmce)": {"HSE06": 2.37, "r²SCAN+rVV10": 2.54, "rev-vdW-DF2": 2.27}, "on the two limits": "They are lower bounds, since a guest's own compounds with the host's elements may form first, which can raise them by several eV.", "Ga-rich, with Ag from fcc Ag": {"HSE06": 2.37, "r²SCAN+rVV10": 2.54, "rev-vdW-DF2": 2.27}, "S-rich, with Ag from fcc Ag": {"HSE06": 0.82, "r²SCAN+rVV10": 1.08, "rev-vdW-DF2": 0.99}, "notes_on_the_results": {"caution": ["At the charge 0, r²SCAN+rVV10 has another shape or spin than HSE06, and rev-vdW-DF2 starts from that."]}}, "charge_with_the_Fermi_level_at_mid_gap": {"HSE06": "0 or -1", "screened hybrid": "0 or -1", "r²SCAN+rVV10": "0 or -1", "rev-vdW-DF2": "0 or -1"}, "charges_stable_within_the_gap": {"HSE06": [0, -1, -2], "screened hybrid": [2, 0, -1, -2]}, "charge_transition_levels": [{"transition": "(+2/+1)", "caution": "Some of these results are doubtful; see the notes after them.", "from_the_vacuum_eV": {"HSE06": -6.83, "screened hybrid": -6.95, "r²SCAN+rVV10": -7.09, "r²SCAN+rVV10 with spin–orbit coupling": -7.09}, "above_the_valence_band_eV": {"HSE06": -0.05, "screened hybrid": 0.38, "r²SCAN+rVV10": -0.59, "r²SCAN+rVV10 with spin–orbit coupling": -0.6}, "below_the_conduction_band_eV": {"HSE06": 3.29, "screened hybrid": 3.91, "r²SCAN+rVV10": 3.4, "r²SCAN+rVV10 with spin–orbit coupling": 3.4}, "notes_on_the_results": {"caution": ["In the screened hybrid the perfect sheet's own level for trapped holes is deeper than this one or within 0.2 eV of it, so in this step the defect holds them little better, if at all. At the charge +1, r²SCAN+rVV10 has another shape or spin than HSE06, and rev-vdW-DF2 starts from that. In HSE06 the charge +1 is never the lowest (negative U)."]}}, {"transition": "(+1/0)", "caution": "Some of these results are doubtful; see the notes after them.", "from_the_vacuum_eV": {"HSE06": -7.02, "screened hybrid": -7.06, "r²SCAN+rVV10": -6.83, "r²SCAN+rVV10 with spin–orbit coupling": -6.83}, "above_the_valence_band_eV": {"HSE06": -0.24, "screened hybrid": 0.27, "r²SCAN+rVV10": -0.34, "r²SCAN+rVV10 with spin–orbit coupling": -0.34}, "below_the_conduction_band_eV": {"HSE06": 3.48, "screened hybrid": 4.02, "r²SCAN+rVV10": 3.14, "r²SCAN+rVV10 with spin–orbit coupling": 3.14}, "notes_on_the_results": {"caution": ["In HSE06 and the screened hybrid the perfect sheet's own level for trapped holes is deeper than this one or within 0.2 eV of it, so in this step the defect holds them little better, if at all. At the charge +1, r²SCAN+rVV10 has another shape or spin than HSE06, and rev-vdW-DF2 starts from that. At the charge 0, r²SCAN+rVV10 has another shape or spin than HSE06, and rev-vdW-DF2 starts from that. In HSE06 the charge +1 is never the lowest (negative U)."]}}, {"transition": "(0/-1)", "caution": "Some of these results are doubtful; see the notes after them.", "from_the_vacuum_eV": {"HSE06": -5.06, "screened hybrid": -5.25, "r²SCAN+rVV10": -5.18, "rev-vdW-DF2": -5.2, "r²SCAN+rVV10 with spin–orbit coupling": -5.17}, "above_the_valence_band_eV": {"HSE06": 1.72, "screened hybrid": 2.08, "r²SCAN+rVV10": 1.32, "rev-vdW-DF2": 1.24, "r²SCAN+rVV10 with spin–orbit coupling": 1.32}, "below_the_conduction_band_eV": {"HSE06": 1.52, "screened hybrid": 2.21, "r²SCAN+rVV10": 1.49, "rev-vdW-DF2": 1.19, "r²SCAN+rVV10 with spin–orbit coupling": 1.49}, "notes_on_the_results": {"caution": ["At the charge 0, r²SCAN+rVV10 has another shape or spin than HSE06, and rev-vdW-DF2 starts from that."]}}, {"transition": "(-1/-2)", "from_the_vacuum_eV": {"HSE06": -4.07, "screened hybrid": -4.06, "r²SCAN+rVV10": -4.05, "rev-vdW-DF2": -4.22, "r²SCAN+rVV10 with spin–orbit coupling": -4.05}, "above_the_valence_band_eV": {"HSE06": 2.7, "screened hybrid": 3.28, "r²SCAN+rVV10": 2.45, "rev-vdW-DF2": 2.23, "r²SCAN+rVV10 with spin–orbit coupling": 2.44}, "below_the_conduction_band_eV": {"HSE06": 0.53, "screened hybrid": 1.01, "r²SCAN+rVV10": 0.36, "rev-vdW-DF2": 0.2, "r²SCAN+rVV10 with spin–orbit coupling": 0.36}}, {"transition": "(+2/0)", "from_the_vacuum_eV": {"HSE06": -6.92, "screened hybrid": -7.01, "r²SCAN+rVV10": -6.96, "rev-vdW-DF2": -6.98, "r²SCAN+rVV10 with spin–orbit coupling": -6.96}, "above_the_valence_band_eV": {"HSE06": -0.15, "screened hybrid": 0.33, "r²SCAN+rVV10": -0.46, "rev-vdW-DF2": -0.53, "r²SCAN+rVV10 with spin–orbit coupling": -0.47}, "below_the_conduction_band_eV": {"HSE06": 3.39, "screened hybrid": 3.96, "r²SCAN+rVV10": 3.27, "rev-vdW-DF2": 2.96, "r²SCAN+rVV10 with spin–orbit coupling": 3.27}, "notes_on_the_results": {"caution": ["In HSE06 and the screened hybrid the perfect sheet's own level for trapped holes is deeper than this one or within 0.2 eV of it, so in this step the defect holds them little better, if at all. At the charge 0, r²SCAN+rVV10 has another shape or spin than HSE06, and rev-vdW-DF2 starts from that."]}}], "agreement_of_the_methods": "HSE06, r²SCAN+rVV10 and rev-vdW-DF2 agree on the sign of the formation energy from the elements, and span 0.27 eV, or 11% of the largest. HSE06, screened hybrid, r²SCAN+rVV10 and rev-vdW-DF2 agree on its charge at mid-gap, though a level lies close to there. From the vacuum, the 3 functionals' (+2/+1) levels span 0.26 eV, or 8% of HSE06's gap. From the vacuum, the 3 functionals' (+1/0) levels span 0.23 eV, or 7% of HSE06's gap. From the vacuum, the 4 functionals' (0/-1) levels span 0.19 eV, or 6% of HSE06's gap. From the vacuum, the 4 functionals' (-1/-2) levels span 0.17 eV, or 5% of HSE06's gap. From the vacuum, the 4 functionals' (+2/0) levels span 0.09 eV, or 3% of HSE06's gap.", "states": [{"charge": 2, "method": "HSE06", "net_spin_μB": 0, "structure": "One S lies 1.67 Å inwards and 0.68 Å sideways from a site of S, with 3 Ga at 2.22, 2.36 and 2.71 Å and 1 Ag at 2.73 Å. One Ag lies 0.64 Å inwards and 0.48 Å sideways from a site of Ga, with 4 S at 2.49, 2.55, 2.64 and 2.73 Å and 1 Ga at 2.72 Å. Those two sites are 2.34 Å apart. Of the host's atoms, these have drawn apart: Ga–Ga from 2.46 to 3.53 Å. The sheet bends by 0.4 Å across the cell.", "Bader_charges_e": ["S -0.95", "Ag +0.33"], "one_electron_levels_in_the_gap_eV": {"HSE06": ["2.32: empty, 45% on S, 44% on Ga, 11% on Ag", "2.58: empty, 61% on Ga, 37% on S", "2.70: empty, 56% on Ga, 43% on S", "2.90: empty, 61% on Ga, 38% on S", "3.07: empty, 59% on Ga, 40% on S"], "r²SCAN+rVV10 with spin–orbit coupling": ["1.64 (×2): empty", "2.03 (×2): empty", "2.22 (×2): empty", "2.49 (×2): empty", "2.61 (×2): empty", "2.75 (×2): empty"]}, "charge_correction_eV": 3.18, "nearest_atoms": ["S -0.28 1.01 0.57", "Ag -0.04 -1.71 0.54", "S 1.99 -2.29 1.84", "Ga -1.77 1.86 1.98", "Ga -1.23 1.63 -1.51", "S -1.54 -2.48 2.45", "S -1.36 -2.36 -1.66", "Ga 2.29 1.87 0.74", "Ga 0.58 -1.37 -2.09", "Ga -1.53 -4.56 1.48", "S 0.48 0.76 -2.80", "S 3.78 0.68 2.02", "Ga -3.36 -1.50 1.57", "S 2.11 3.69 2.13", "Ga 2.11 -4.47 1.15", "Ga 2.35 1.80 -1.70", "Ga 3.89 -1.40 0.95"], "next_states_found": [{"higher_by_eV": {"HSE06": 0.34}, "net_spin_μB": 0, "structure": "One Ag lies 1.01 Å outwards from a site of Ga, with 3 S at 2.40 (×2) and 2.42 Å. From it, that site's other neighbours are 1 Ga at 4.33 Å. Of the host's atoms, these have drawn apart: Ga–Ga from 2.46 to 4.28 Å."}]}, {"charge": 1, "method": "HSE06", "net_spin_μB": 1, "structure": "One Ag lies 0.97 Å outwards from a site of Ga, with 3 S at 2.40 Å. From it, that site's other neighbours are 1 Ga at 4.25 Å.", "largest_moments_μB": ["Ga 0.14", "Ga 0.13", "S 0.09", "S 0.09", "S 0.09", "S 0.09", "S 0.09"], "Bader_charges_e": ["Ag +0.34"], "one_electron_levels_in_the_gap_eV": {"HSE06": ["2.96: up, empty, 58% on Ga, 36% on S, 6% on Ag", "3.10: up, empty, 53% on Ga, 46% on S", "0.51: down, empty, 59% on S, 41% on Ga", "2.97: down, empty, 57% on Ga, 36% on S, 7% on Ag", "3.11: down, empty, 53% on Ga, 46% on S"], "r²SCAN+rVV10 with spin–orbit coupling": ["0.01: filled", "0.05: empty", "1.10 (×2): empty"]}, "charge_correction_eV": 0.79, "nearest_atoms": ["Ag 0.00 0.00 2.24", "S 0.00 2.39 2.51", "S -2.06 -1.20 2.51", "S 2.07 -1.20 2.56", "Ga -0.02 0.01 -2.01", "Ga 1.77 -3.08 1.37", "Ga 3.55 0.01 1.37"], "next_states_found": [{"higher_by_eV": {"HSE06": 0.0}, "net_spin_μB": 1, "structure": "One S lies 1.29 Å inwards and 0.51 Å sideways from a site of S, with 3 Ga at 2.37, 2.46 and 2.50 Å and 1 Ag at 2.53 Å. One Ag lies 1.20 Å outwards and 0.41 Å sideways from a site of Ga, with 3 S at 2.36 (×2) and 2.53 Å. From it, that site's other neighbours are 1 Ga at 3.81 Å. Those two sites are 2.34 Å apart. The sheet bends by 0.4 Å across the cell."}, {"higher_by_eV": {"HSE06": 0.1}, "net_spin_μB": 1, "structure": "One S lies 1.64 Å inwards and 0.76 Å sideways from a site of S, with 3 Ga at 2.20, 2.40 and 2.69 Å and 1 Ag at 2.61 Å. One Ag lies 0.11 Å inwards and 0.09 Å sideways from a site of Ga, with 3 S at 2.47, 2.52 and 2.61 Å and 1 Ga at 2.60 Å. Those two sites are 2.34 Å apart. Of the host's atoms, these have drawn apart: Ga–Ga from 2.46 to 3.59 Å. The sheet bends by 0.3 Å across the cell."}]}, {"charge": 0, "method": "HSE06", "net_spin_μB": 0, "structure": "One Ag lies 0.91 Å outwards from a site of Ga, with 3 S at 2.41 Å. From it, that site's other neighbours are 1 Ga at 4.15 Å.", "Bader_charges_e": ["Ag +0.34"], "one_electron_levels_in_the_gap_eV": {"HSE06": ["2.94: empty, 55% on Ga, 38% on S, 8% on Ag", "3.11: empty, 55% on Ga, 44% on S"], "r²SCAN+rVV10 with spin–orbit coupling": ["1.13 (×2): empty"]}, "nearest_atoms": ["Ag 0.00 0.00 2.18", "S 0.00 2.38 2.51", "S 2.06 -1.19 2.51", "S -2.06 -1.19 2.51", "Ga 0.00 0.00 -1.97"], "next_states_found": [{"higher_by_eV": {"HSE06": 0.04}, "net_spin_μB": 0, "structure": "One S lies 1.23 Å inwards and 0.48 Å sideways from a site of S, with 3 Ga at 2.42 Å and 1 Ag at 2.54 Å. One Ag lies 1.22 Å outwards and 0.40 Å sideways from a site of Ga, with 3 S at 2.38 (×2) and 2.54 Å. From it, that site's other neighbours are 1 Ga at 3.78 Å. Those two sites are 2.34 Å apart. The sheet bends by 0.4 Å across the cell."}]}, {"charge": -1, "method": "HSE06", "net_spin_μB": 1, "structure": "One Ag lies 0.07 Å outwards from a site of Ga, with 3 S at 2.51 Å and 1 Ga at 2.58 Å.", "largest_moments_μB": ["Ga 0.28", "Ag 0.21", "S 0.10", "S 0.10", "S 0.10", "S 0.05", "S 0.05"], "Bader_charges_e": ["Ag +0.19"], "one_electron_levels_in_the_gap_eV": {"HSE06": ["0.10 (×2): up, filled, 64% on S, 34% on Ga", "0.81: up, filled, 51% on S, 30% on Ga, 19% on Ag", "0.02: down, filled, 62% on S, 37% on Ga", "0.13 (×2): down, filled, 65% on S, 31% on Ga", "1.99: down, empty, 44% on S, 35% on Ga, 21% on Ag"], "r²SCAN+rVV10 with spin–orbit coupling": ["0.02 (×3): filled", "0.04 (×2): filled", "0.13 (×2): filled", "0.20 (×2): filled", "0.80: filled", "1.43: empty"]}, "charge_correction_eV": 0.78, "nearest_atoms": ["Ag 0.00 0.00 1.37", "Ga 0.00 0.00 -1.21", "S -1.96 -1.13 2.44", "S 0.00 2.27 2.44", "S 1.96 -1.13 2.44", "Ga 1.76 3.13 1.32", "Ga -1.76 3.13 1.32", "Ga 3.59 -0.04 1.32", "Ga -1.83 -3.09 1.32", "Ga 1.83 -3.09 1.32", "Ga -3.59 -0.04 1.32"]}, {"charge": -2, "method": "HSE06", "net_spin_μB": 0, "structure": "One Ag lies 0.05 Å outwards from a site of Ga, with 1 Ga at 2.46 Å and 3 S at 2.58 Å.", "Bader_charges_e": ["Ag +0.10"], "one_electron_levels_in_the_gap_eV": {"HSE06": ["0.07 (×2): filled, 63% on S, 37% on Ga", "0.13 (×3): filled, 65% on S, 31% on Ga", "0.31 (×2): filled, 65% on S, 22% on Ga, 13% on Ag", "1.17: filled, 47% on S, 32% on Ga, 21% on Ag"], "r²SCAN+rVV10 with spin–orbit coupling": ["0.07 (×4): filled", "0.11 (×2): filled", "0.16 (×4): filled", "0.46 (×4): filled", "1.17 (×2): filled"]}, "charge_correction_eV": 3.16, "nearest_atoms": ["Ag 0.00 0.00 1.35", "Ga 0.00 0.00 -1.11", "S 1.97 -1.14 2.56", "S 0.00 2.27 2.57", "S -1.97 -1.14 2.57", "Ga 1.69 3.07 1.31", "Ga -1.70 3.07 1.31", "Ga 3.51 -0.07 1.31", "Ga -1.81 -3.00 1.31", "Ga -3.51 -0.07 1.31", "Ga 1.81 -3.01 1.31"]}], "lowest_neutral_shapes_of_the_search": [{"method": "r²SCAN+rVV10, roughly, in the small cell", "above_the_lowest_eV": 0.0, "net_spin_μB": 0, "structure": "One Ag lies on a site of Ga, with 3 S at 2.43 Å and 1 Ga at 2.59 Å."}, {"method": "r²SCAN+rVV10, roughly, in the small cell", "above_the_lowest_eV": 0.15, "net_spin_μB": 0, "structure": "One S lies 1.22 Å inwards and 0.48 Å sideways from a site of S, with 3 Ga at 2.41 (×2) and 2.42 Å and 1 Ag at 2.51 Å. One Ag lies 1.10 Å outwards and 0.51 Å sideways from a site of Ga, with 3 S at 2.35 (×2) and 2.51 Å. From it, that site's other neighbours are 1 Ga at 3.66 Å. Those two sites are 2.32 Å apart. The sheet bends by 0.2 Å across the cell."}], "run_times": ["r²SCAN+rVV10 single point in our DFT code (48 atoms): 14 s on 4 vCPUs (AMD EPYC).", "r²SCAN+rVV10 rough relaxations of the search, up to eight in turn, in our DFT code, 16 runs (48 atoms): 52 to 769 s each on 4 vCPUs (AMD EPYC 9755).", "relaxations with a learned potential, and not DFT (48 atoms): 3 s on one shared H100.", "r²SCAN+rVV10 single point in our DFT code, 7 runs (144 atoms): 38 to 212 s each on 16 vCPUs (AMD EPYC, AMD EPYC 9755).", "r²SCAN+rVV10 relaxation in our DFT code, 9 runs (144 atoms): 146 to 466 s each on 16 vCPUs (AMD EPYC 9755, Intel Xeon 6975P-C).", "HSE06 single point in our DFT code (144 atoms): 14 s on one H200.", "HSE06 relaxation in our DFT code, 15 runs (144 atoms): 13 to 39 s each on one H100.", "HSE06 search for a lower electronic state in our DFT code, 7 runs (144 atoms): 33 to 43 s each on one H100.", "r²SCAN+rVV10 search for a lower electronic state in our DFT code, 6 runs (144 atoms): 304 to 464 s each on 16 vCPUs (AMD EPYC 9755).", "screened hybrid single point in our DFT code (144 atoms): 35 s on one H200.", "screened hybrid single point with a search for a lower electronic state in our DFT code, 5 runs (144 atoms): 45 to 108 s each on one H100.", "rev-vdW-DF2 single point in our DFT code (144 atoms): 43 s on 16 vCPUs (AMD EPYC).", "rev-vdW-DF2 relaxation with a search for a lower electronic state in our DFT code, 5 runs (144 atoms): 138 to 396 s each on 16 vCPUs (AMD EPYC 9755).", "r²SCAN+rVV10 spin–orbit single point in our DFT code (144 atoms): 12 s on one H200.", "r²SCAN+rVV10 spin–orbit single point with a search for a lower electronic state in our DFT code, 5 runs (144 atoms): 19 to 38 s each on one H100."]}